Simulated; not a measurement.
{"formula": "Ce4PaS10", "space_group": "I4/m", "property": "orbital make-up of the electronic states", "method": {"name": "r²SCAN, with Löwdin's projections of the states", "program": "our DFT code", "known_error": "In our tests on 61 crystals, our DFT code and VASP agreed within 0.05 eV on a centre and 1 point on a share nine times in ten, but another choice of orbitals often changes a share by 10 to 60% of itself, and typically moves a centre by 0.1 eV, or by 0.3 for an early metal's d and 0.7 for a metal's p."}, "notes": ["Our DFT code projects the states on free atoms' orbitals, made orthogonal by Löwdin's method, and our own script averages over energy, so counts and shares are approximate.", "A shell's centre is the mean energy of the middle 80% of its filled states, over all its element's atoms, and its marks are the means around their 10% and 90% points. Its count includes its share of the bonds, so a formally empty shell has one too.", "Energies are from the Fermi level, and states are counted down to −12 eV, or −17 for Ce 5d, Pa 6d and S 3p. A shell may have gaps between its marks, so its centre is a mean and needn't be a level. Weight in a distant band can pull a mark far out, and the centre too.", "In reality the 5f states of Pa are much changed by spin–orbit coupling and by correlation, which are left out, so their figures are only a rough guide.", "Densities of states are of both spins, and are converged to about 5%, except beside narrow peaks and in dips. Those at the Fermi level are averaged over about 0.1 eV, so beside a steep edge they take in its tail.", "The rest of the states lies in shells that aren't named, such as most elements' outer s, or in no orbital, as between the atoms. Most metals' empty p shells aren't projected on, so their neighbours' counts and shares take in part of that weight.", "The d shells of Ce and Pa are wide enough to take in part of the neighbours' states, so their weight in the filled states and at the Fermi level can be too high.", "These states are calculated without spin–orbit coupling, which would split Ce 4f.", "The remaining notes are on the crystal's structure and ground state.", "Few compounds of Pa have been made, so a missing competing phase is likelier than usual.", "r²SCAN leaves the 4f electron of trivalent Ce at the Fermi level, which can make an insulator a metal. A partly filled 4f shell has several states in r²SCAN, and a calculation can end in one that is up to 0.1 eV per atom above the lowest.", "r²SCAN can give a metal moments that are too large, or that the real one lacks, and can choose the wrong order."], "caution": "The crystal's structure or ground state is in some doubt; see the notes after the results.", "values": {"filled_shells": {"Ce 5d": {"electrons_per_atom": 2.0, "centre_eV": null, "lower_mark_eV": null, "upper_mark_eV": -1.5}, "Ce 4f": {"electrons_per_atom": 1.1, "centre_eV": -1.32, "lower_mark_eV": -2.8, "upper_mark_eV": 0.0}, "Pa 6d": {"electrons_per_atom": 2.6, "centre_eV": null, "lower_mark_eV": null, "upper_mark_eV": -1.9}, "Pa 5f": {"electrons_per_atom": 1.7, "centre_eV": -2.1, "lower_mark_eV": -3.6, "upper_mark_eV": -1.2}, "S 3p": {"electrons_per_atom": 4.4, "centre_eV": -2.75, "lower_mark_eV": -4.3, "upper_mark_eV": -1.2}}, "states_at_the_fermi_level_per_eV_per_atom": 0.7, "mean_states_per_eV_per_atom_in_ranges_from_the_fermi_level": {"−1.5 to 0 eV": 0.62, "−0.3 to 0 eV": 0.21, "0 to 0.3 eV": 0.98, "0 to 1.5 eV": 2.91}, "shares_at_the_fermi_level_percent": {"Ce 4f": 95, "S 3p": 2, "Pa 5f": 1, "Ce 5d": 1, "the rest": 1}, "states_at_the_fermi_level_per_eV_per_atom_of_its_element": {"Ce 5d": 0.023, "Ce 4f": 2.51, "Pa 6d": 0.021, "Pa 5f": 0.11, "S 3p": 0.024}}, "structure": {"cell": {"a": 10.365, "c": 6.571}, "sites": [["Ce", "8h", 0.1993, 0.4011, 0], ["Pa", "2a", 0, 0, 0], ["S", "4d", 0, 0.5, 0.25], ["S", "16i", 0.0991, 0.195, 0.2443]], "relaxed_in": "r²SCAN", "starting_structure": "a calculated one from the Alexandria database"}, "ground_state": {"method": "r²SCAN", "program": "our DFT code", "energy_above_hull_meV_per_atom": 18, "magnetic_order": "ferromagnetic"}, "notes_on_the_results": {"notes": ["Part of Ce 5d lies far down, among the s bands, which pull its lower mark down to −12.3 eV, and can pull its centre too, which comes out at −4.44 eV, so neither is given as a value.", "Part of Pa 6d lies far down, among the s bands, which pull its lower mark down to −12.5 eV, and can pull its centre too, which comes out at −5.40 eV, so neither is given as a value.", "Within 1.5 eV of the Fermi level the density of states, per eV and atom and averaged over about 0.1 eV, is highest (4.57) at +0.95 eV. It stays above half of that from +0.33 to +1.43 eV. Unaveraged, it is under 0.002, as in a gap or a very light band, from about −0.82 to −0.07 eV.", "The remaining notes are on the crystal's structure and ground state.", "In its magnetic order, a distortion shifts atoms by up to 0.02 Å, which is averaged out in the structure that is given.", "The ground state's Fermi level lies less than 0.1 eV above a gap of about 0.8 eV, with 1 electron between them for every 15 atoms."]}, "run_times": {"this_property": ["Our DFT code, r²SCAN single point with density of states (15 atoms, 7×7×7 k-mesh, 12×12×12 k-mesh for the density of states, spin-polarised): 20 min on 16 vCPUs (Intel Xeon)."]}}